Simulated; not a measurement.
{"formula": "NaMgSb", "space_group": "P4/nmm", "property": "relaxed structure and formation energy", "method": {"name": "r²SCAN+rVV10", "program": "dft", "known_error": "On compounds with a large volume per atom in our tests, it missed measured formation enthalpies by 0.06 eV per atom and volumes by 1.7% on average."}, "notes": ["A learned potential took the relaxation's first steps, and DFT finished it. No distortion of lower symmetry was looked for, except any that an order of spins or orbitals brings, so the crystal may be unstable against one.", "The values with spin–orbit coupling rest on a further run, with no atom moved. All the others leave it out.", "The hull is built from a list of measured and predicted phases of these elements, in the same method. Most of those were relaxed by a learned potential and then loosely by DFT, which in a few left the potential's cell as it was.", "The formation energy is relative to bcc Na, hcp Mg and rhombohedral Sb.", "The gap in r²SCAN+rVV10 is typically 20 to 30% too narrow, by our tests.", "With spin–orbit coupling a gap in r²SCAN+rVV10 is usually too narrow, so it needn't be nearer the real one than the gap without."], "structure": {"origin_choice": 2, "cell": {"a": 4.623, "c": 7.592}, "sites": [["Na", "2c", 0.25, 0.25, 0.3585], ["Mg", "2a", 0.75, 0.25, 0], ["Sb", "2c", 0.25, 0.25, 0.7734]], "relaxed_in": "r²SCAN+rVV10", "before_relaxation": {"source": "a measured one from the Crystallography Open Database", "space_group": "P4/nmm", "origin_choice": 2, "cell": {"a": 4.653, "c": 7.64}, "sites": [["Na", "2c", 0.25, 0.25, 0.3616], ["Mg", "2a", 0.75, 0.25, 0], ["Sb", "2c", 0.25, 0.25, 0.7757]]}}, "values": {"formation_energy_eV_per_atom": -0.644, "energy_above_hull_meV_per_atom": 0, "cohesive_energy_eV_per_atom": 2.56, "band_gap_eV": 1.46, "gap_is_direct": false, "least_direct_gap_eV": 1.61, "density_g_per_cm3": 3.46, "volume_Å3_per_atom": 27.05, "magnetic_order": "none", "formation_energy_with_spin_orbit_eV_per_atom": -0.644, "band_gap_with_spin_orbit_eV": 1.27, "least_direct_gap_with_spin_orbit_eV": 1.42, "dimensions_of_bonding": 3, "is_polar": false, "nearest_neighbours_Å": {"Mg–Sb": 2.88, "Na–Sb": 3.15}, "neighbours": {"Na": "5 Sb (1 at 3.15 and 4 at 3.42 Å), 4 Mg at 3.57 Å and 4 Na at 3.91 Å", "Mg": "4 Sb at 2.88 Å, 4 Mg at 3.27 Å and 4 Na at 3.57 Å", "Sb": "4 Mg at 2.88 Å and 5 Na (1 at 3.15 and 4 at 3.42 Å)"}, "lowest_mixture_of_other_formulas": [{"formula": "Mg3Sb2", "space_group": "Ia-3", "share_of_atoms": 0.556, "formation_energy_eV_per_atom": -0.492, "structure_is_from": "the Materials Project"}, {"formula": "Na3Sb", "space_group": "P6_3/mmc", "share_of_atoms": 0.444, "formation_energy_eV_per_atom": -0.56, "structure_is_from": "the Materials Project"}], "energy_above_that_mixture_meV_per_atom": -121}, "measured": ["Measured at an unlisted temperature: a = 4.653 Å and c = 7.640 Å (Zeitschrift für Kristallographie 171, 23, 1985; COD 9008323). The relaxed volume is 1.9% smaller. In the measured cell, the relaxed fractional coordinates put every atom within 0.03 Å of its measured place.", "Measured: volume 27.57 Å³/atom (diffraction)."], "notes_on_the_results": {"notes": ["The Mg₃Sb₂ in the mixture lies 7 meV per atom below its usual form, which is in space group P-3m1 (COD 1539534).", "Learned potentials relaxed some other structures of this formula and put them higher, and DFT didn't calculate them. The nearest is in space group F-43m, and is estimated to lie about 65 meV per atom higher.", "The relaxed crystal is itself among the listed phases, one from the Materials Project, and the Materials Project or the COD lists a sample in its space group.", "No moments survive from a start with parallel spins.", "The band gap is indirect, from a point near k = (0.17, 0, 0) to a point near k = (0.44, 0.44, 0). The least direct gap lies at a point near k = (0, 0, 0.08). Here k is in the reciprocal axes of the conventional cell."]}, "run_times": {"relaxation_and_ground_state": ["r²SCAN+rVV10 single point, 3 runs (6 atoms): from 4 s (36 k-points) to 17 s (75 k-points, spin-polarised) on 4 vCPUs (AMD EPYC), summing to 33 s.", "r²SCAN+rVV10 relaxation (6 atoms, 75 k-points, 4 steps): 14 s on 4 vCPUs (AMD EPYC).", "r²SCAN+rVV10 single point with band energies, 5 runs (6 atoms, 75 k-points): from 5 s (bands at 18 k-points) to 8 s (bands at 33 k-points) on 4 vCPUs, summing to 32 s.", "r²SCAN+rVV10+SOC single point with band energies (6 atoms, 36 k-points, bands at 14 k-points): 27 s on 4 vCPUs (AMD EPYC).", "r²SCAN+rVV10+SOC single point with band energies (6 atoms, 36 k-points, with a search for the band edges): 59 s on 16 vCPUs (AMD EPYC).", "Together these used 23 vCPU-minutes."]}}